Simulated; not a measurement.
{"formula": "CsTiON", "space_group": "Pca2_1", "property": "band gap", "method": {"name": "HSE06, without phonons or spin–orbit coupling, but for the values that name the coupling", "program": "dft", "known_error": "In our tests on 25 oxides of early transition metals to which it gave 2 to 4 eV, HSE06 missed the measured gap, mostly an edge of absorption, by 0.4 eV on average, and was usually too wide."}, "notes": ["HSE06's band edges were sought on its k-mesh, at points where the ground state's bands lie at or near their edges, and where its own levels pointed to a narrower gap. So a place that symmetry doesn't fix is usually taken from those bands, and is only rough.", "Coordinates of k are in the reciprocal axes of the conventional cell."], "structure": {"cell": {"a": 6.145, "b": 8.834, "c": 5.65}, "sites": [["Cs", "4a", 0.0449, 0.1504, 0], ["Ti", "4a", 0.0959, 0.5788, 0.0151], ["O", "4a", 0.0562, 0.776, 0.9996], ["N", "4a", 0.1387, 0.5251, 0.3478]], "relaxed_in": "r²SCAN", "starting_structure": "a calculated one from the Open Quantum Materials Database"}, "values": {"band_gap_eV": 3.61, "gap_type": "indirect", "valence_top_at": "Γ", "conduction_bottom_at": "near k = (0.25, 0, 0)", "least_direct_gap_eV": 3.71, "least_direct_gap_at": "near k = (0.18, 0, 0)", "band_gap_with_spin_orbit_eV": 3.6}, "ground_state": {"method": "r²SCAN", "program": "dft", "energy_above_hull_meV_per_atom": 11, "band_gap_eV": 2.77, "magnetic_order": "none"}, "notes_on_the_results": {"notes": ["At their nearest, the two edges' k-points lie 0.26 Å⁻¹ apart.", "The gap with spin–orbit coupling is HSE06's, less the 0.01 eV that the coupling takes from the gap in r²SCAN on this structure."]}, "run_times": {"this_property": ["HSE06 single point with band energies (16 atoms, 32 k-points, bands at 2 k-points): 50 s on 16 vCPUs (Intel Xeon).", "r²SCAN+SOC single point with band energies (16 atoms, 36 k-points, with a search for the band edges over many further k-points): 87 s on 16 vCPUs (Intel Xeon).", "Together these used 37 vCPU-minutes.", "Of these, the runs added for a study of the band edges with spin–orbit coupling (methods run: r²SCAN+SOC) used 23 vCPU-minutes.", "A calculation may also rest on runs that weren't added for it."]}}